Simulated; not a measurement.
{"material": "ZrO2 with Ce on 12.5% of the cation sites, as a (001) film at 0% biaxial strain", "wanted": "its permittivity, stiffness and piezoelectric constants", "series": ["ZrO2 with n Ce on cation sites, in a cell of 32 formula units, as a (001) film at 0% strain: the number n changes", "Fluorite oxides with 4 Ce on cation sites, in a cell of 32 formula units, as a (001) film at 0% strain: the host changes", "ZrO2 with 4 X on cation sites, in a cell of 32 formula units, as a (001) film at 0% strain: the element X changes", "ZrO2 with 4 Ce on cation sites, in a cell of 32 formula units, as a (001) film: the strain changes"], "method": "Plane-wave PAW DFT in our DFT code, at 0 K, in a neutral periodic cell of 32 formula units, Zr28Ce4O64, with a smooth cutoff centred at 570 eV (510 in HSE06). Structures were searched with the learned potential PET-MAD, and relaxed on the forces of r²SCAN+rVV10. The cations are in one fixed quasi-random arrangement. The search for the tetragonal phase leans against forms in which Hf and Zr lose their eighth bond, so such a form can lie lower. The film is a bulk cell with no surfaces, whose plane is held at this strain from the same composition's stress-free polar phase (positive is tensile). It can stretch and shear out of that plane. The other phases are clamped to that plane, each in the lowest of the orientations that fit it best. One that wasn't found may last in an orientation that fits less well. Values in r²SCAN, PBEsol and LDA are each relaxed again in that functional, on its own lattice. Gaps are between the last filled and the first empty level on four k-points that include Γ, after a search for lower electronic states, and HSE06's are on the r²SCAN+rVV10 structures. Optical permittivities and Born charges are by perturbation theory, on k-points that our DFT code refines. The ions' harmonic response, the stiffness and the Berry phases are by finite differences on the k-point (¼, ¼, ¼).", "definitions": "Permittivities are relative and at fixed strain, stiffnesses are at fixed field, and piezoelectric constants are the proper ones. All are those of one domain, with no part from moving walls, hopping defects or a change of phase. Axes 1, 2 and 3 are x, y and z, which lie along or near each cell's a, b and c. In the polar phase a is the long axis, and c points along the polarisation as counted from the fluorite structure. The tetragonal phase has a cell like the fluorite's, and its fourfold axis is that of its largest shift, which is usually a. d33f is along the normal of the film, with the plane across it clamped. A mean is a third of the trace. Stiffnesses are the slopes of the stress in the strained state, and C13 is that of σ3. The effective polar frequency is that at which one vibration with all the Born charges' strength would give the ions' part of the permittivity. The shifts are means along axis 3, for a field or a strain along it, and linearity is tested only there. Coordinations are Hoppe's effective ones.", "known_errors": ["Mean errors of r²SCAN+rVV10 against measurements at room temperature, with marks that were set beforehand: monoclinic and polar fluorites' static permittivity, 17% on 4 values (mark 25%); bulk yttria-stabilised zirconia's static permittivity, 21% on 4 values (mark 20%) and 44% on 1 change with doping, which misses; doped tetragonal and cubic films' static permittivity, 41% on 6 values (mark 25%), which misses; yttria-stabilised zirconia's optical permittivity, 9% on 1 value (mark 10%).", "For HfO2 and its alloys alone, the sizes were off by these amounts: static permittivity −31 to +145% (8 values).", "For ZrO2 and its alloys alone, the sizes were off by these amounts: static permittivity −11 to +27% (6 values); optical permittivity +9% (1 value).", "Laboratories differ by up to about half on these permittivities. Stiffnesses, piezoelectric constants, strained films and uncompensated vacancies weren't checked against measurements.", "Against denser k-meshes, in one or two doped cells, the semilocal permittivities, stiffnesses and e33 moved by 0.2% at most, and the shears' e by under 2%, but the one k-point splits tetragonal HfO2's two equal principal values by up to 6%.", "In 16 polar cells VASP, along our DFT code's patterns of shifts, differed on average by 2.9% in the ions' part of ε33, 3.7% in e33 and 0.6% in C33.", "In 3 doped hafnias, the standard deviation between two or three quasi-random arrangements was 0 to 2% in the monoclinic phase's mean static permittivity, 1 to 5% in the polar one's, 18 to 39% in the tetragonal one's and 7 to 43% in e33.", "In 5 doped zirconias, the standard deviation between two or three quasi-random arrangements was 0 to 1% in the monoclinic phase's mean static permittivity, 1 to 10% in the polar one's, 2 to 7% in the tetragonal one's and 3 to 32% in e33."], "phases": {"polar orthorhombic (Pca2₁)": {"mean_static_permittivity": {"r²SCAN+rVV10": 28.0, "r²SCAN": 28.8, "PBEsol": 29.5, "LDA": 27.8}, "static_permittivity_normal_to_the_film": {"r²SCAN+rVV10": 31.6, "r²SCAN": 32.5, "PBEsol": 32.8, "LDA": 31.3}, "static_permittivity_11_22_33": {"r²SCAN+rVV10": [23.3, 28.9, 31.6], "r²SCAN": [23.9, 30.1, 32.5], "PBEsol": [24.8, 31.0, 32.8], "LDA": [23.3, 28.9, 31.3]}, "mean_optical_permittivity": {"r²SCAN+rVV10": 5.31, "r²SCAN": 5.29, "PBEsol": 5.83, "LDA": 5.81}, "e33_C_per_m2": {"r²SCAN+rVV10": -1.82, "r²SCAN": -1.58, "PBEsol": -1.65, "LDA": -1.87}, "e31_C_per_m2": {"r²SCAN+rVV10": -1.48, "r²SCAN": -1.77, "PBEsol": -1.27, "LDA": -0.8}, "e32_C_per_m2": {"r²SCAN+rVV10": -1.81, "r²SCAN": -1.78, "PBEsol": -1.63, "LDA": -1.53}, "e15_C_per_m2": {"r²SCAN+rVV10": -0.17, "r²SCAN": -0.23, "PBEsol": -0.15, "LDA": -0.05}, "e24_C_per_m2": {"r²SCAN+rVV10": 0.73, "r²SCAN": 0.73, "PBEsol": 0.78, "LDA": 0.8}, "d33f_pm_per_V": {"r²SCAN+rVV10": -5.0, "r²SCAN": -4.27, "PBEsol": -4.63, "LDA": -5.02}, "C11_C22_C33_GPa": {"r²SCAN+rVV10": [348, 376, 368], "r²SCAN": [326, 375, 372], "PBEsol": [339, 366, 361], "LDA": [374, 387, 377]}, "C23_C13_C12_GPa": {"r²SCAN+rVV10": [132, 116, 142], "r²SCAN": [132, 107, 131], "PBEsol": [133, 118, 142], "LDA": [143, 138, 161]}, "C44_C55_C66_GPa": {"r²SCAN+rVV10": [81, 78, 111], "r²SCAN": [79, 72, 105], "PBEsol": [75, 73, 105], "LDA": [80, 81, 113]}, "gap_eV": {"r²SCAN+rVV10": 2.3, "r²SCAN": 2.27, "PBEsol": 2.02, "LDA": 2.08, "HSE06": 3.87}, "lattice_constants_A": {"r²SCAN+rVV10": [5.307, 5.112, 5.141], "r²SCAN": [5.323, 5.123, 5.155], "PBEsol": [5.29, 5.102, 5.129], "LDA": [5.243, 5.068, 5.092]}, "what_explains_them_in_r²SCAN+rVV10": {"angles_deg": [89.6, 90.0, 90.0], "volume_per_cation_site_A3": 34.87, "density_g_per_cm3": 6.159, "by_element": {"Ce": {"coordination": 6.8, "bond_A": 2.273, "bader_charge_e": 2.41, "mean_born_charge_e": 5.57, "shift_against_O_pm_per_MV_per_cm": 1.42, "shift_against_O_pm_per_percent_of_strain": -1.88}, "Zr": {"coordination": 6.7, "bond_A": 2.15, "bader_charge_e": 2.69, "mean_born_charge_e": 5.44, "shift_against_O_pm_per_MV_per_cm": 1.07, "shift_against_O_pm_per_percent_of_strain": -1.23}, "O": {"coordination": 3.4, "bond_A": 2.16, "bader_charge_e": -1.33, "mean_born_charge_e": -2.73}}, "mean_stress_in_the_plane_GPa": 0.0, "anions'_mean_polar_shift_A": 0.263, "effective_polar_frequency_per_cm": 287, "ions'_part_of_the_permittivity_33": {"linear": 26.4, "between fields of ±1 MV/cm": 26.4}, "with_the_ions_clamped": {"e33_C_per_m2": 0.65, "C33_GPa": 412}, "ions'_part_of_e33_C_per_m2": {"linear": -2.47, "between strains of ±0.5%": -2.46}}}, "tetragonal (P4₂/nmc)": {"orientation": "It has its fourfold axis in the film's plane.", "mean_static_permittivity": {"r²SCAN+rVV10": 50.8, "r²SCAN": 59.3, "PBEsol": 54.9, "LDA": 43.6}, "static_permittivity_normal_to_the_film": {"r²SCAN+rVV10": 65.3, "r²SCAN": 78.1, "PBEsol": 70.0, "LDA": 52.6}, "static_permittivity's_principal_values": {"r²SCAN+rVV10": [20.2, 64.8, 67.5], "r²SCAN": [20.1, 76.9, 80.8], "PBEsol": [21.8, 69.2, 73.7], "LDA": [22.2, 52.4, 56.1]}, "mean_optical_permittivity": {"r²SCAN+rVV10": 5.33, "r²SCAN": 5.3, "PBEsol": 5.87, "LDA": 5.87}, "gap_eV": {"r²SCAN+rVV10": 2.6, "r²SCAN": 2.55, "PBEsol": 2.3, "LDA": 2.37, "HSE06": 4.11}, "lattice_constants_A": {"r²SCAN+rVV10": [5.307, 5.112, 5.12], "r²SCAN": [5.323, 5.123, 5.133], "PBEsol": [5.29, 5.102, 5.104], "LDA": [5.243, 5.068, 5.06]}, "share_of_Hf_and_Zr_with_eight_bonds_of_those_that_vacancies_allow": {"r²SCAN+rVV10": 1.0, "r²SCAN": 1.0, "PBEsol": 1.0, "LDA": 1.0}, "what_explains_them_in_r²SCAN+rVV10": {"angles_deg": [90.0, 89.9, 90.0], "volume_per_cation_site_A3": 34.72, "density_g_per_cm3": 6.185, "by_element": {"Ce": {"coordination": 7.4, "bond_A": 2.296, "bader_charge_e": 2.41, "mean_born_charge_e": 5.45, "shift_against_O_pm_per_MV_per_cm": 1.6}, "Zr": {"coordination": 6.4, "bond_A": 2.154, "bader_charge_e": 2.69, "mean_born_charge_e": 5.49, "shift_against_O_pm_per_MV_per_cm": 2.6}, "O": {"coordination": 3.2, "bond_A": 2.169, "bader_charge_e": -1.33, "mean_born_charge_e": -2.74}}, "mean_stress_in_the_plane_GPa": 1.6, "anions'_mean_tetragonal_shift_along_a_b_c_A": [0.27, 0.0, 0.03], "effective_polar_frequency_per_cm": 202, "ions'_part_of_the_permittivity_33": {"linear": 59.8, "between fields of ±1 MV/cm": 59.5}}}, "monoclinic (P2₁/c)": {"orientation": "It has its long axis (when stress-free) along the film's normal and its twofold axis in the film's plane.", "mean_static_permittivity": {"r²SCAN+rVV10": 21.5, "r²SCAN": 21.9, "PBEsol": 22.3, "LDA": 21.0}, "static_permittivity_normal_to_the_film": {"r²SCAN+rVV10": 18.4, "r²SCAN": 18.7, "PBEsol": 18.9, "LDA": 17.8}, "static_permittivity's_principal_values": {"r²SCAN+rVV10": [18.1, 22.7, 23.7], "r²SCAN": [18.4, 23.4, 24.0], "PBEsol": [18.7, 23.5, 24.7], "LDA": [17.7, 21.9, 23.4]}, "mean_optical_permittivity": {"r²SCAN+rVV10": 5.14, "r²SCAN": 5.1, "PBEsol": 5.6, "LDA": 5.6}, "gap_eV": {"r²SCAN+rVV10": 2.48, "r²SCAN": 2.45, "PBEsol": 2.22, "LDA": 2.26, "HSE06": 4.06}, "lattice_constants_A": {"r²SCAN+rVV10": [5.307, 5.112, 5.318], "r²SCAN": [5.323, 5.123, 5.362], "PBEsol": [5.29, 5.102, 5.335], "LDA": [5.243, 5.068, 5.28]}, "what_explains_them_in_r²SCAN+rVV10": {"angles_deg": [98.2, 90.0, 90.0], "volume_per_cation_site_A3": 35.7, "density_g_per_cm3": 6.016, "by_element": {"Ce": {"coordination": 6.7, "bond_A": 2.255, "bader_charge_e": 2.41, "mean_born_charge_e": 5.57, "shift_against_O_pm_per_MV_per_cm": 0.71}, "Zr": {"coordination": 6.7, "bond_A": 2.146, "bader_charge_e": 2.68, "mean_born_charge_e": 5.36, "shift_against_O_pm_per_MV_per_cm": 0.51}, "O": {"coordination": 3.4, "bond_A": 2.156, "bader_charge_e": -1.32, "mean_born_charge_e": -2.69}}, "mean_stress_in_the_plane_GPa": -1.1, "effective_polar_frequency_per_cm": 334, "ions'_part_of_the_permittivity_33": {"linear": 13.5, "between fields of ±1 MV/cm": 13.5}}}}, "r²SCAN+rVV10_structure_of_the_polar_phase": {"cell_A": [[10.613, 0.0, 0.0], [0.0, 10.225, 0.0], [0.005, 0.066, 10.283]], "fractional_positions": {"Ce": "0.9903 0.9993 0.9947; 0.7589 0.4992 0.7448; 0.4906 0.4974 0.4938; 0.5087 0.2472 0.2420", "Zr": "0.9863 0.9914 0.5016; 0.0167 0.7557 0.7484; 0.0157 0.7561 0.2501; 0.9846 0.4911 0.0029; 0.9872 0.4906 0.4964; 0.0164 0.2623 0.7490; 0.0155 0.2585 0.2542; 0.7634 0.9922 0.7482; 0.7690 0.9882 0.2524; 0.7356 0.7613 0.0068; 0.7359 0.7621 0.5006; 0.7662 0.4895 0.2504; 0.7356 0.2601 0.9958; 0.7365 0.2514 0.4977; 0.4820 0.9897 0.0002; 0.4839 0.9868 0.5057; 0.5160 0.7623 0.7582; 0.5150 0.7615 0.2498; 0.4857 0.4966 0.9987; 0.5127 0.2540 0.7496; 0.2644 0.9910 0.7504; 0.2635 0.9878 0.2547; 0.2347 0.7548 0.9993; 0.2319 0.7579 0.5024; 0.2658 0.4902 0.7511; 0.2607 0.4944 0.2479; 0.2357 0.2629 0.0019; 0.2346 0.2563 0.5023", "O": "0.8620 0.8563 0.8724; 0.8853 0.8544 0.6244; 0.8671 0.8544 0.3758; 0.8812 0.8519 0.1292; 0.9355 0.5951 0.8274; 0.8252 0.5935 0.5581; 0.9326 0.5885 0.3166; 0.8171 0.5913 0.0720; 0.8720 0.3514 0.8771; 0.8887 0.3540 0.6197; 0.8669 0.3539 0.3740; 0.8857 0.3579 0.1266; 0.9278 0.0936 0.8062; 0.8167 0.0846 0.5656; 0.9354 0.0890 0.3222; 0.8161 0.0973 0.0783; 0.6145 0.8984 0.8783; 0.6339 0.8920 0.6279; 0.6155 0.8881 0.3792; 0.6340 0.8954 0.1291; 0.6767 0.6658 0.8386; 0.5854 0.6547 0.5969; 0.6746 0.6509 0.3324; 0.5674 0.6610 0.0764; 0.6075 0.3868 0.8756; 0.6350 0.3765 0.6226; 0.6260 0.3870 0.3704; 0.6374 0.3954 0.1185; 0.6841 0.1593 0.8164; 0.5660 0.1517 0.5714; 0.6846 0.1478 0.3265; 0.5725 0.1550 0.0565; 0.3652 0.8576 0.8776; 0.3849 0.8543 0.6287; 0.3637 0.8488 0.3775; 0.3850 0.8585 0.1263; 0.4331 0.5920 0.8231; 0.3173 0.5960 0.5774; 0.4262 0.5940 0.3077; 0.3165 0.5930 0.0682; 0.3635 0.3564 0.8731; 0.3797 0.3494 0.6266; 0.3561 0.3598 0.3729; 0.3797 0.3658 0.1179; 0.4281 0.0901 0.8236; 0.3164 0.0886 0.5756; 0.4290 0.0765 0.3308; 0.3246 0.1005 0.0844; 0.1203 0.8846 0.8687; 0.1347 0.8927 0.6235; 0.1142 0.8909 0.3753; 0.1412 0.8863 0.1278; 0.1831 0.6547 0.8224; 0.0680 0.6560 0.5741; 0.1784 0.6549 0.3276; 0.0677 0.6577 0.0737; 0.1167 0.3928 0.8754; 0.1354 0.3926 0.6250; 0.1140 0.3904 0.3748; 0.1336 0.3970 0.1248; 0.1752 0.1497 0.8340; 0.0688 0.1571 0.5741; 0.1835 0.1552 0.3267; 0.0744 0.1673 0.0819"}}, "run_times": ["one phase's search with PET-MAD, and its r²SCAN+rVV10 relaxations in our DFT code, 3 runs (96 atoms): 232 to 311 s each on 4 vCPUs (AMD EPYC).", "one phase's search with PET-MAD, and its r²SCAN+rVV10 relaxations in our DFT code, 3 runs (96 atoms): 150 to 179 s each on 8 vCPUs (AMD EPYC).", "one phase's r²SCAN+rVV10 relaxations in our DFT code as a clamped film, with starts and steps from PET-MAD, 3 runs (96 atoms): 203 to 390 s each on 8 vCPUs (AMD EPYC, Intel Xeon).", "r²SCAN+rVV10 relaxations and responses to fields and strains, for 3 phases, in our DFT code (96 atoms): 4,170 s on 16 vCPUs (AMD EPYC).", "the phases relaxed again in r²SCAN, in our DFT code, with steps from PET-MAD (96 atoms): 439 s on 8 vCPUs (Intel Xeon).", "r²SCAN relaxations and responses to fields and strains, for 3 phases, in our DFT code (96 atoms): 2,034 s on 16 vCPUs (Intel Xeon).", "the phases relaxed again in PBEsol, in our DFT code, with steps from PET-MAD (96 atoms): 308 s on 8 vCPUs (Intel Xeon).", "PBEsol relaxations and responses to fields and strains, for 3 phases, in our DFT code (96 atoms): 1,132 s on 16 vCPUs (AMD EPYC).", "the phases relaxed again in LDA, in our DFT code, with steps from PET-MAD (96 atoms): 377 s on 8 vCPUs (Intel Xeon).", "LDA relaxations and responses to fields and strains, for 3 phases, in our DFT code (96 atoms): 1,444 s on 16 vCPUs (AMD EPYC).", "HSE06 single points in our DFT code, with a search for lower electronic states (96 atoms): 36 s on one H100."]}